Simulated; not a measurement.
{"formula": "Sr2PtCu3As4", "space_group": "P-4m2", "property": "optical response and colour of a metal", "method": {"name": "r²SCAN", "program": "dft", "known_error": "In our tests on 21 metals, its reflectance near 633 nm missed the measured one by 4 percentage points in the median, but by 19 to 28 in copper, TiN and AuAl₂, and in an earlier test by 38 in VN."}, "notes": ["The spectrum is that of independent particles, without local fields or spin–orbit coupling. The free electrons' damping isn't calculated, but taken as 0.1 eV. The transitions between bands are smeared by 0.1 eV, and their lifetimes, which would smooth peaks and dips, are left out.", "A reflectance is a flat surface's at normal incidence, and the colour is that of its mirror reflection in daylight. They and ε are means over polarisations. The film is free-standing and has that mean ε, and the sunlight is AM1.5G. The sphere is far smaller than the wavelength, and a value for a range is a mean over photon energy. The dip is the lowest clear local minimum from 390 to 750 nm, and its place is only rough.", "r²SCAN puts the filled d bands of Cu too high, so any transitions from them begin too low, in a true metal by some tenths of an eV.", "The lowest plasmon is taken as the first energy at which ε₁ rises through zero with an ε₂ under 2, or under 5 if that zero is sharp. The strongest peak of energy loss can lie far higher. Over 8 eV ε₁ often grazes zero, so the plasmon can be many eV wide, and another zero could have counted. Its energy hasn't been tested against measurement."], "values": {"unscreened_plasma_energy_of_free_electrons_eV": 4.42, "least_unscreened_plasma_energy_over_polarisations_eV": 2.96, "polarisation_of_plasmon_and_onset": "across c", "lowest_plasmon_eV": 14.75, "interband_onset_eV": null, "reflectance_percent": {"450 nm": 34, "550 nm": 32, "633 nm": 45, "650 nm": 48}, "permittivity_at_633_nm": {"ε1": -1.1, "ε2": 6.1}, "dip_in_reflectance": {"wavelength_nm": 540, "reflectance_percent": 32}, "interband_ε2": {"0.5 eV": 68, "0.75 eV": 48, "1 eV": 30, "1.25 eV": 11, "1.5 eV": 6.0, "2 eV": 5.9, "3 eV": 11, "5 eV": 7.5}, "plasmonic_quality_−ε1/ε2_at_633_nm": 0.18, "colour_CIELAB": {"L*": 65, "a*": 9, "b*": 0, "C*": 9}, "sunlight_absorbed_by_an_opaque_piece_percent": 43, "daylight_through_a_10_nm_film_percent": 53, "width_of_hyperbolic_range_eV": 0.0, "absorption_of_a_small_sphere_in_water_um2_per_um3": {"400 to 700 nm": 22, "700 to 1350 nm": 8.6}, "mean_interband_ε2_from_800_to_2500_nm": 30}, "structure": {"cell": {"a": 4.376, "c": 9.904}, "sites": [["Sr", "2g", 0, 0.5, 0.2506], ["Pt", "1a", 0, 0, 0], ["Cu", "1b", 0.5, 0.5, 0], ["Cu", "2g", 0, 0.5, 0.6206], ["As", "1c", 0.5, 0.5, 0.5], ["As", "1d", 0, 0, 0.5], ["As", "2g", 0, 0.5, 0.8681]], "relaxed_in": "r²SCAN", "starting_structure": "a calculated one from the Alexandria database"}, "ground_state": {"method": "r²SCAN", "program": "dft", "energy_above_hull_meV_per_atom": 110, "magnetic_order": "none"}, "notes_on_the_results": {"notes": ["The free electrons' plasma energy is 4.42 eV (5.0 across c and 3.0 along c). The plasmon is given for light polarised across c, where the crystal conducts best. That polarisation's ε₁ first rises through zero at 2.22 eV, but with an ε₂ of 6.1 that is too damped to count as a plasmon. The lowest zero that is sharp, or has little loss, is the plasmon at 14.75 eV. By axis, the lowest plasmons are: none under 8 eV (a zero at 2.22 eV is too damped) across c and 1.56 eV along c.", "Up to 8 eV, the mean ε₂ of the transitions between bands has local peaks of 11 at 3.1 eV and 7.0 at 7.0 eV. For light polarised across c, the ε₂ of the transitions between bands is already over 1 at 0.3 eV, the lowest energy that is looked at, so no onset is given. A clear window, in which it stays under 1 just above the plasmon, is looked for only where the plasmon lies under 5 eV.", "At 633 nm, by axis, ε is −4.0 + 5.7i across c and 4.6 + 6.9i along c. Depending on the polarisation, it reflects 53% across c and 29% along c, a contrast of 24 points.", "Between 0.5 and 5 eV, a small sphere of it in water absorbs with its most prominent peak at 2.01 eV, where its cross-section for each volume is 29 μm² per μm³ and ε is −3.1 + 5.7i for the polarisation that absorbs most. By 5 eV that cross-section has risen further, to 55. The sphere's plasmon needs ε₁ near −3.5 and a small ε₂.", "From 4.47 eV to 5.92 eV, ε₁ is negative for one polarisation and positive for another, and that is the widest of several such stretches. But to count as hyperbolic it has to be larger in size than ε₂ in both, and no such range is 0.05 eV wide. Within that stretch it comes nearest at 4.92 eV, where ε is −0.59 + 7.3i across c and 4.0 + 8.1i along c."]}, "run_times": {"this_property": ["r²SCAN single point with independent-particle optics (10 atoms, 294 k-points, 147-point k-mesh for the optics, 150 bands, k·p interpolation between the k-points): 86 s on 4 vCPUs (Intel Xeon)."]}}